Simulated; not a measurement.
{"formula": "Bi2Se3", "space_group": "R-3m", "property": "a dopant's or impurity's charge states, levels and formation energy", "of": {"defect": "interstitial K"}, "series": ["Guests between the atoms in Bi2Se3 (R-3m)", "K between the atoms in different crystals"], "results": {"r²SCAN+rVV10": {"method": {"name": "r²SCAN+rVV10 supercell at one k-point, searched from several starting structures in PBEsol, corrected for its size, and set against HSE06's band edges, with the energies of the states that are stable or nearly so from a larger supercell of 95 atoms at four k-points", "program": "VASP 6.6.1 for the supercells and the alignment of the band edges, and our DFT code for the host's permittivities, gap in HSE06 and competing phases, with our own scripts for the search, the relaxations and the size correction", "known_error": "As it's run here, against 10 measured levels of interstitials (all in Si or Ge), this method was 0.08 eV off on average, or 7% of the gap (18% at worst), where guessing mid-gap is 27% off. Any that it didn't find in the gap (2) count as at its edge. That passed our mark. For impurities of all sorts it missed our pass mark in Ge, since it lacked over a fifth of the levels and it often mistook the change from one guest to another: 29 levels were 24% of the gap off on average, and mostly too high. The tests of the method as it's run here weren't blind: the calculation, and our rules for which values count, were refined after results on those cases had been seen, though nothing was fitted to them. Formation energies were checked only for 8 interstitial 3d metals in Si, and were 0.43 eV (16%) from measured ones on average, and mostly too low.", "formation_energies": "They are VASP's, all lowered by 0.02 eV, which is our DFT code's difference from it on single points at a charge of +1, each with its own elements. That is because VASP's PAW files here are lighter."}, "values": {"host_band_gap_in_HSE06_eV": 0.81, "stable_charges": [1, 0], "transition_levels": [{"charges": "+1/0", "rests_on": "a hydrogen-like model with r²SCAN's band mass", "above_valence_band_eV": 0.81, "below_conduction_band_eV": 0.0, "kind": "shallow donor"}], "formation_energy_with_fermi_level_at_valence_band_top_eV": {"+1": 0.68, "0": 1.48}, "formation_energy_with_fermi_level_in_mid_gap_eV": 1.08, "growth_for_these_energies": {"favours_the_defect": "most", "chemical_potentials_from_elements_at_0_K_eV": {"K": -2.29}, "in_equilibrium_with": ["elemental Bi", "solid K₂Bi₈Se₁₃ from the Materials Project"]}}, "bader_charges": {"method": "Bader's partition of r²SCAN+rVV10's density in our DFT code, on VASP's structures and spins, in units of e. They are usually much smaller than formal charges.", "by_the_cell's_charge": {"+1": {"guest": 0.73, "nearest_neighbours": [{"element": "Bi", "count": 2, "mean_charge": 1.1, "in_the_perfect_crystal": 1.11}, {"element": "Se", "count": 6, "mean_charge": -0.74, "in_the_perfect_crystal": -0.66}]}}}, "second_code": {"method": "Our DFT code repeated the stable states in r²SCAN+rVV10 as single points on VASP's structures and spins, with its own PAW files and its own energies of the elements. It then searched each for a lower electronic state, with the spin free and the atoms held. The structures, the band edges, any change in a larger supercell and any hydrogen-like estimate are taken from the first calculation, so those aren't checked.", "formation_energy_from_the_elements_in_mid_gap": {"VASP_eV": -1.19, "dft_eV": -1.21, "difference_as_percent": -1.8}, "search_by_charge": {"+1": "It found no state more than 0.05 eV lower."}}}, "HSE06": {"method": {"name": "HSE06 supercell at one k-point, with the atoms relaxed from where r²SCAN+rVV10 left them after a search in PBEsol, and corrected for its size, with r²SCAN+rVV10's changes of energy in a larger supercell of 95 atoms at four k-points", "program": "Our DFT code, after the semilocal runs in VASP 6.6.1, with our own scripts for the search, the relaxations and the size correction", "known_error": "As it's run here, against 9 measured levels of interstitials (all in Si or Ge), this method was 0.13 eV off on average, or 12% of the gap (28% at worst), where guessing mid-gap is 26% off. Any that it didn't find in the gap (2) count as at its edge. That missed our pass mark, since it lacked over a fifth of the levels. It gave no value for 1 more. For impurities of all sorts it missed our pass mark in Ge, since it lacked over a fifth of the levels and it often mistook the change from one guest to another: 30 levels were 24% of the gap off on average, and mostly too high. The tests of the method as it's run here weren't blind: the calculation, and our rules for which values count, were refined after results on those cases had been seen, though nothing was fitted to them."}, "values": {"host_band_gap_eV": 0.84, "stable_charges": [1, 0], "transition_levels": [{"charges": "+1/0", "rests_on": "a hydrogen-like model with r²SCAN's band mass", "above_valence_band_eV": 0.84, "below_conduction_band_eV": 0.0, "kind": "shallow donor"}]}}, "DD-RSH-CAM": {"method": {"name": "DD-RSH-CAM supercell at one k-point, with the atoms relaxed from where r²SCAN+rVV10 left them after a search in PBEsol, and corrected for its size, with r²SCAN+rVV10's changes of energy in a larger supercell of 95 atoms at four k-points", "program": "Our DFT code, after the semilocal runs in VASP 6.6.1, with our own scripts for the search, the relaxations and the size correction", "known_error": "As it's run here, against 9 measured levels of interstitials (all in Si or Ge), this method was 0.23 eV off on average, or 20% of the gap (54% at worst), and mostly too high, where guessing mid-gap is 26% off. Any that it didn't find in the gap (2) count as at its edge. That missed our pass mark, since it lacked over a fifth of the levels. It gave no value for 1 more. For impurities of all sorts it missed our pass mark in Ge, since it lacked over a fifth of the levels and it often mistook the change from one guest to another: 30 levels were 23% of the gap off on average, and mostly too high. The tests of the method as it's run here weren't blind: the calculation, and our rules for which values count, were refined after results on those cases had been seen, though nothing was fitted to them."}, "values": {"host_band_gap_eV": 0.75, "stable_charges": [1, 0], "transition_levels": [{"charges": "+1/0", "rests_on": "a hydrogen-like model with r²SCAN's band mass", "above_valence_band_eV": 0.75, "below_conduction_band_eV": 0.0, "kind": "shallow donor"}]}}}, "agreement": "The functionals r²SCAN+rVV10, HSE06 and DD-RSH-CAM agree that this defect can turn positive (a donor level), and that it is stable at a charge of +1 and 0. A level counts here however deep it is, and needn't dope the crystal. The one level that can be compared is (+1/0): r²SCAN+rVV10, HSE06 and DD-RSH-CAM make it shallow by the same hydrogen-like model, and differ by under 1% of the gap. These results aren't independent: the hybrids start from r²SCAN+rVV10's structures and spins, or from each other's, and try no other charge, and r²SCAN+rVV10 takes HSE06's band edges.", "formation_energy_from_the_elements_in_mid_gap": {"about": "The guest comes from its element at 0 K, and any atom that it replaces returns to its own, so no compound limits their chemical potentials. The Fermi level is in the middle of HSE06's gap, and each method has its own lowest charge there. The elements have r²SCAN's structures and magnetic orders in each method, but for weak moments and moves worth under 0.05 eV, and any change that r²SCAN found in a larger supercell is added in each. Unless it's noted otherwise, the r²SCAN and rev-vdW-DF2 values are VASP's, shifted by our DFT code's difference from it on single points in r²SCAN. The HSE06 value comes from the same code and supercells as its levels, with no dispersion forces. The rev-vdW-DF2 value comes from single points in VASP on r²SCAN's structures and spins, at each charge within 0.5 eV of the lowest in r²SCAN. HSE06's and rev-vdW-DF2's formation energies haven't been checked against measurements.", "r²SCAN+rVV10": {"program": "VASP, shifted towards our DFT code", "charge": 1, "energy_eV": -1.21}, "HSE06": {"program": "our DFT code", "charge": 1, "energy_eV": -0.95, "by_charge_with_fermi_level_at_valence_band_top_eV": {"+1": -1.37}}, "rev-vdW-DF2": {"program": "VASP, shifted towards our DFT code", "charge": 1, "energy_eV": -0.94}, "agreement": {"on_the_sign": "they agree", "spread_eV": 0.27, "spread_as_percent_of_the_mean_size": 26}}, "explaining_quantities": {"about": "These are for the first supercell, and the charges that came out stable, except those whose energy is only an estimate. Each functional relaxes from the last one's structure, and stops once it's predicted to gain under 8 meV more (16 in r²SCAN, after its first step), so distances may be a few hundredths of an Å off its own minimum, or still the last one's. One k-point can split bonds that should be equal, by as much as 6% for a soft centre in a narrow gap, and so a splitting of that size doesn't show a real distortion. A guest's move off its site may be false too. Orbitals are Kohn–Sham ones at the supercell's one k-point, which misses the band edges, and count from that functional's own valence-band top with no correction for the cell's charge, so they aren't transition levels. The nearest atoms needn't all be bonded.", "host_band_edges_on_r²SCAN+rVV10's_structure_with_the_mean_potentials_aligned": {"r²SCAN+rVV10": {"valence_band_top_eV": 0.0, "conduction_band_bottom_eV": 0.59}, "HSE06": {"valence_band_top_eV": -0.17, "conduction_band_bottom_eV": 0.64}}, "host_static_permittivity_in_r²SCAN_principal_values": [14.5, 81.7, 81.7], "r²SCAN+rVV10": {"moments_and_shares": "within VASP's atomic spheres", "by_charge": {"+1": {"nearest_atoms_Å": {"Se": [2.95, 2.95, 2.96, 2.96, 2.96, 2.96], "Bi": [3.29, 3.29]}, "largest_move_of_a_host_atom_Å": 0.33, "the_cell's_moment_μB": 0, "highest_filled_orbital": {"eV": -0.29, "percent_on_the_guest": 0}, "lowest_empty_orbital": {"eV": 1.09, "percent_on_the_guest": 1}}}}, "HSE06": {"moments_and_shares": "Hirshfeld's and Voronoi's, in our DFT code", "by_charge": {"+1": {"nearest_atoms_Å": {"Se": [2.98, 2.97, 2.98, 2.98, 2.98, 2.99], "Bi": [3.32, 3.32]}, "largest_move_of_a_host_atom_Å": 0.35, "the_cell's_moment_μB": 0, "highest_filled_orbital": {"eV": -0.29, "percent_on_the_guest": 0}, "lowest_empty_orbital": {"eV": 1.34, "percent_on_the_guest": 1}}}}, "DD-RSH-CAM": {"moments_and_shares": "Hirshfeld's and Voronoi's, in our DFT code", "by_charge": {"+1": {"nearest_atoms_Å": {"Se": [2.97, 2.97, 2.98, 2.98, 2.98, 2.98], "Bi": [3.31, 3.31]}, "largest_move_of_a_host_atom_Å": 0.35, "the_cell's_moment_μB": 0, "highest_filled_orbital": {"eV": -0.31, "percent_on_the_guest": 0}, "lowest_empty_orbital": {"eV": 1.25, "percent_on_the_guest": 1}}}}}, "structure": {"host": {"relaxed_in": "r²SCAN+rVV10", "relaxed_by": "our DFT code", "cell": {"a": 4.145, "c": 29.28}, "sites": [["Bi", "6c", 0, 0, 0.3994], ["Se", "3a", 0, 0, 0], ["Se", "6c", 0, 0, 0.2143]], "starting_structure": "a measured one from the Crystallography Open Database"}, "defect_in_r²SCAN+rVV10": {"supercell_vectors_Å": [[-10.362, 3.589, 0.0], [-4.145, -4.786, -9.76], [-6.217, -5.982, 9.76]], "the_16_nearest_atoms_from_the_guest_by_charge_Å": {"+1": [["Se", -0.01, 2.51, -1.55], ["Se", 0.01, -2.51, 1.55], ["Se", 2.16, -1.24, -1.59], ["Se", -2.17, 1.24, 1.59], ["Se", 2.18, 1.22, 1.59], ["Se", -2.18, -1.23, -1.59], ["Bi", 0.01, -0.01, 3.29], ["Bi", -0.02, 0.0, -3.29], ["Se", -0.03, 4.76, 1.38], ["Se", 4.13, 2.38, -1.36], ["Se", 0.03, -4.76, -1.38], ["Se", -4.14, -2.38, 1.36], ["Se", 4.14, -2.42, 1.39], ["Se", -4.15, 2.41, -1.39], ["Bi", 2.11, 3.6, -2.94], ["Bi", -2.12, -3.61, 2.94]]}}}, "notes": {"on all the methods": ["Charges from +1 to −1 were calculated, in a supercell of 50 atoms whose images lie 11.0 Å apart. There, at one mean-value k-point, away from Γ, VASP relaxed 35 defect structures with PBEsol, and then, with r²SCAN+rVV10, the best at each charge that the defect held. A relaxation stops, often at its first step in the second functional, once it is predicted to gain under 4 meV more in the first or 8 meV in the second (16 after its first step), and that gain is counted. One that runs out of steps may have up to 50 meV left. The size correction (after Kumagai and Oba) uses a static permittivity of 15 to 82 by axis. Of the structures in PBEsol, 24 began from random places, at a charge of +1. An earlier best structure at each such charge was also relaxed further in PBEsol, towards a tolerance of 0.2 meV. Where PBEsol left other forms near the best there, the lowest few were relaxed in r²SCAN+rVV10 too. That stage found no clearly lower state that is counted.", "Only its likeliest places and some random ones were calculated, so a lower one may have been missed.", "A guest that takes a host atom's site, and leaves that atom between the others, can count as this defect too, but the search often misses such forms. The values aren't compared with those of the two as separate defects, which may cost less.", "Only the nearest neighbours are listed, so longer bonds may be left out.", "Every value leaves out spin–orbit coupling, which in r²SCAN+rVV10 narrows the host's gap by 0.55 eV (91%).", "The host was relaxed with its symmetry kept. On a coarser k-mesh that both codes took, VASP's gap with the supercell's PAW files differs from our DFT code's in HSE06 by +0.001 eV (+0.1%), and in DD-RSH-CAM by +0.022 eV (+3.0%).", "DD-RSH-CAM's share of exact exchange comes from the electronic permittivity in r²SCAN, and wasn't made self-consistent. Fitted to the screening in the random-phase approximation on r²SCAN's bands, its inverse range is 1.19 Å⁻¹.", "Spin–orbit coupling closes the host's gap in r²SCAN, or nearly does, and may invert its bands, so that gap's change may understate how far the edges move.", "The search can still miss a lower structure. In 91 settled defects of a random sample, twelve further random starting structures at each charge that they held lowered the least energy at some Fermi level by over 0.1 eV in 11, in r²SCAN's first supercell. The median of those falls was 0.4 eV (17% of the gap), and the largest 1.9 eV. Counting unstable charges too, 27 of 424 states fell by over 0.1 eV. This record's search had one more round than was tested there, and how often that still misses a structure wasn't measured.", "To scale any error here, 0.1 eV is 12% of this crystal's gap in HSE06. The tests and other runs of ours that the methods' notes cite mostly used earlier builds of the programs."], "on r²SCAN+rVV10": ["Aligned by the mean electrostatic potential, HSE06's valence-band top lies 0.17 eV below r²SCAN+rVV10's, and its conduction-band bottom 0.05 eV above r²SCAN+rVV10's, whose gap is 0.59 eV with the supercell's settings. Unless it is said below, a deep level stays put while those edges move, so its depth changes by that edge's shift.", "With r²SCAN+rVV10, VASP also relaxed the states that are stable or nearly so in a larger supercell, of 95 atoms whose images lie 14.3 Å apart, and corrected them likewise. That changed their energies by +0.01 eV at +1. In that cell they and the perfect crystal were last relaxed with four k-points in place of one, which by itself changed their energies by up to 0.09 eV. The results include those changes, while the structures are the first cell's. Any other charge takes the change of the nearest one that was repeated. Counting from the valence-band top, the first cell alone gave (+1/0) shallow, under 0.01 eV from the conduction-band bottom by a hydrogen-like model.", "The level (+1/0) is shallow: no deeper state of its electron was found by a search that began in PBEsol, and a hydrogen-like model with a calculated band mass of 0.17 free-electron masses binds it by under 0.01 eV.", "At a charge of +1, it has 6 Se at 2.96 Å and 2 Bi at 3.29 Å.", "From its element at 0 K, whatever else that would form, it costs 2.29 eV less.", "The supercell's shape and volume were held, and the strain around this K reaches its images, so the formation energies may be too high or too low.", "The chemical potentials rest on energies at 0 K in r²SCAN+rVV10, by our DFT code, of the elements, the host and any competing phases, each relaxed within its symmetry and searched for lower magnetic states in small cells. Those phases were picked from lists of known and predicted crystals by earlier calculations and learned potentials' estimates, so one may have been missed. Unmeasured cells that seem to be only the host with a little of the guest weren't counted."], "on HSE06": ["Our DFT code then relaxed the perfect cell and two of the defect's structures in HSE06, on the same lattice but without dispersion forces. The perfect cell's atoms moved by up to 0.03 Å, which gained 0.04 eV, and the defect's structures were given the same moves beforehand. The valence-band top and the gap of 0.84 eV are HSE06's by our DFT code for the crystal's own cell, whose atoms were relaxed likewise, but on a k-mesh and with its symmetry kept. That widened the gap by 0.03 eV.", "At each structure's end our DFT code searched for a lower electronic state, with the net spin free. The atoms were held in that search, so it can miss a state that is lower only once they have moved. For the states that count it found none more than 0.03 eV lower.", "With r²SCAN+rVV10, VASP also relaxed the states that are stable or nearly so in a larger supercell, of 95 atoms whose images lie 14.3 Å apart, and corrected them likewise. That changed their energies by +0.01 eV at +1. In that cell they and the perfect crystal were last relaxed with four k-points in place of one, which by itself changed their energies by up to 0.09 eV. HSE06 wasn't run in that cell, and its energies at those charges are given the same changes. Any other charge takes the change of the nearest one that was repeated.", "As the Fermi level rises through the gap, the defect's charge goes from +1 to 0. (+1/0) is shallow: no deeper state of its electron was found, and a hydrogen-like model with a calculated band mass of 0.17 free-electron masses binds it by under 0.01 eV. No negative state was found to be stable in the gap.", "Counting from the valence-band top, the study from r²SCAN+rVV10's energies, in HSE06's gap of 0.81 eV on r²SCAN's structure, has (+1/0) shallow, under 0.01 eV from the conduction-band bottom by a hydrogen-like model.", "At a charge of +1, it has 6 Se at 2.98 Å and 2 Bi at 3.32 Å.", "In HSE06 some of the charge is in a band at a charge of 0, so that state is left out.", "The defect's own relaxation in HSE06 gained 0.02 eV at +1.", "These further numbers aren't settled. A state at a charge of 0 isn't counted, since some of the charge is in a band. If it is counted, then by HSE06's own states, at +1 and 0, (+1/0) lies 0.39 eV inside the conduction band. The energy of so spread an electron depends on the cell. At its one k-point, the perfect crystal's lowest empty level lies 0.55 eV above the conduction-band bottom, and the electron gains up to 0.09 eV by exchange with itself.", "A shallow level's depth isn't the hybrid's own, since the model takes the mass and permittivity that the study in r²SCAN used."], "on DD-RSH-CAM": ["Our DFT code then relaxed the perfect cell and two of the defect's structures in DD-RSH-CAM, on the same lattice but without dispersion forces. The perfect cell's atoms moved by up to 0.01 Å, which gained 0.01 eV, and the defect's structures were given the same moves beforehand. The valence-band top and the gap of 0.75 eV are DD-RSH-CAM's by our DFT code for the crystal's own cell, whose atoms were relaxed likewise, but on a k-mesh and with its symmetry kept. That widened the gap by 0.02 eV. DD-RSH-CAM's share of exact exchange falls from 100% at short range to 6% at long range, which is the inverse of the crystal's electronic permittivity, and is half way between at 0.4 Å.", "At each structure's end our DFT code searched for a lower electronic state, with the net spin free. The atoms were held in that search, so it can miss a state that is lower only once they have moved. For the states that count it found none more than 0.03 eV lower.", "With r²SCAN+rVV10, VASP also relaxed the states that are stable or nearly so in a larger supercell, of 95 atoms whose images lie 14.3 Å apart, and corrected them likewise. That changed their energies by +0.01 eV at +1. In that cell they and the perfect crystal were last relaxed with four k-points in place of one, which by itself changed their energies by up to 0.09 eV. DD-RSH-CAM wasn't run in that cell, and its energies at those charges are given the same changes. Any other charge takes the change of the nearest one that was repeated.", "As the Fermi level rises through the gap, the defect's charge goes from +1 to 0. (+1/0) is shallow: no deeper state of its electron was found, and a hydrogen-like model with a calculated band mass of 0.17 free-electron masses binds it by under 0.01 eV. No negative state was found to be stable in the gap.", "Counting from the valence-band top, the study from r²SCAN+rVV10's energies, in HSE06's gap of 0.8 eV, has (+1/0) shallow, under 0.01 eV from the conduction-band bottom by a hydrogen-like model.", "At a charge of +1, it has 6 Se at 2.98 Å and 2 Bi at 3.31 Å.", "In DD-RSH-CAM some of the charge is in a band at a charge of 0, so that state is left out.", "The defect's own relaxation in DD-RSH-CAM gained 0.02 eV at +1.", "These further numbers aren't settled. A state at a charge of 0 isn't counted, since some of the charge is in a band. If it is counted, then by DD-RSH-CAM's own states, at +1 and 0, (+1/0) lies 0.36 eV inside the conduction band. The energy of so spread an electron depends on the cell. At its one k-point, the perfect crystal's lowest empty level lies 0.55 eV above the conduction-band bottom, and the electron gains up to 0.11 eV by exchange with itself.", "A shallow level's depth isn't the hybrid's own, since the model takes the mass and permittivity that the study in r²SCAN used."]}, "run_times": ["HSE06 single point, with a search for lower states, in our DFT code (50 atoms): 181 s on 8 vCPUs (AMD EPYC).", "HSE06 relaxation, with a search for lower states, in our DFT code, 3 runs (50 to 51 atoms): 203 to 438 s each on 8 vCPUs (AMD EPYC, Intel Xeon).", "HSE06 band edges of the host in our DFT code (5 atoms): 5 s on 16 vCPUs (AMD EPYC).", "HSE06 relaxation of the host's own cell in our DFT code (5 atoms): 45 s on 8 vCPUs (Intel Xeon).", "HSE06 band edges of the host in our DFT code (5 atoms): 14 s on 8 vCPUs (AMD EPYC).", "DD-RSH-CAM single point, with a search for lower states, in our DFT code (50 atoms): 342 s on 8 vCPUs (AMD EPYC).", "DD-RSH-CAM relaxation, with a search for lower states, in our DFT code, 3 runs (50 to 51 atoms): 187 to 1,003 s each on 8 vCPUs (AMD EPYC, Intel Xeon).", "DD-RSH-CAM band edges of the host in our DFT code, 2 runs (5 atoms): 8 to 17 s each on 16 vCPUs (AMD EPYC, Intel Xeon).", "DD-RSH-CAM relaxation of the host's own cell in our DFT code (5 atoms): 32 s on 8 vCPUs (AMD EPYC).", "HSE06 single point of a reference in our DFT code (1 atoms): 9 s on 8 vCPUs (AMD EPYC).", "r²SCAN+rVV10 single point, with a search for lower states, in our DFT code, 2 runs (50 to 51 atoms): 58 to 154 s each on 8 vCPUs (AMD EPYC, Intel Xeon).", "r²SCAN+rVV10 single point of a reference in our DFT code (1 atoms): 5 s on 8 vCPUs (AMD EPYC)."]}